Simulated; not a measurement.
{"formula": "Ba2RhPt", "space_group": "Amm2", "property": "electric field gradients and quadrupole couplings", "method": {"name": "r²SCAN", "program": "dft", "known_error": "These runs use's own PAW data, which differ from the ground state's."}, "notes": ["The gradients are for atoms at rest. Vzz is the tensor's principal value of largest size. A coupling is the size of eQVzz/h, for the isotope's tabulated quadrupole moment Q (Stone, IAEA, INDC(NDS)-0833, 2021). A site's number counts its element's sites in the structure's order.", "Spin–orbit coupling is left out, which can move the gradients at and beside Pt. In our tests it moved some heavy elements' by next to nothing, and Bi's in Bi₂Se₃ by over half.", "We haven't compared a gradient at Pt with measurement, so the known error doesn't cover it."], "caution": "Some of these results are doubtful; see the notes after them.", "values": {"sites": {"Ba1": {"Vzz_1e21_V_per_m2": -4.79, "asymmetry": 1.0, "isotope": "137Ba", "quadrupole_coupling_size_MHz": 27.3, "highest_NQR_line_MHz": 15.8}, "Ba2": {"Vzz_1e21_V_per_m2": 6.33, "asymmetry": 0.19, "isotope": "137Ba", "quadrupole_coupling_size_MHz": 36.1, "highest_NQR_line_MHz": 18.2}, "Rh": {"Vzz_1e21_V_per_m2": -2.54, "asymmetry": 0.93}, "Pt": {"Vzz_1e21_V_per_m2": -16.7, "asymmetry": 0.27, "Vzz_axis": "along a"}}}, "structure": {"cell": {"a": 4.817, "b": 4.805, "c": 10.712}, "sites": [["Ba", "2a", 0, 0, 0], ["Ba", "2b", 0.5, 0, 0.2892], ["Rh", "2a", 0, 0, 0.6737], ["Pt", "2b", 0.5, 0, 0.5988]], "relaxed_in": "r²SCAN", "starting_structure": "a calculated one from the Alexandria database"}, "ground_state": {"method": "r²SCAN", "program": "dft", "energy_above_hull_meV_per_atom": 51, "magnetic_order": "none"}, "notes_on_the_results": {"notes": ["By Löwdin's projections in the DFT code, Pt's d orbitals hold 9.06 electrons, and dxy + dx²−y² − (dxz + dyz)/2 − dz² is +0.20, with z along the axis of Vzz. These counts move charge from anions to cations, so they compare only between sites with like neighbours, and to about 0.03 electron. A positive imbalance makes Vzz more positive, but uneven p orbitals, which aren't counted, often outweigh it.", "The gradient at Pt is what is left of large parts that cancel.", "At Ba1, Ba2 and Rh, a coarser mesh of k-points may change the gradient by up to a quarter, or by 0.04 × 10²¹ V/m² where it is small.", "Where the asymmetry is near 1, Vzz's sign and axis say little.", "The remaining notes are on the crystal's structure and ground state.", "Another structure of this formula, one from Alexandria in space group R3m, lies 50 meV per atom below the crystal."]}, "run_times": {"this_property": ["r²SCAN single point with electric field gradients (4 atoms, 8,712 k-points): 3.3 min on 4 vCPUs (Intel Xeon).", "r²SCAN single point with electric field gradients on a coarser k-mesh as a check (4 atoms, 3,360 k-points): 2.1 min on 4 vCPUs (Intel Xeon).", "r²SCAN single point (4 atoms, 1,792 k-points): 34 s on 16 vCPUs (AMD EPYC).", "Together these used 31 vCPU-minutes."]}}